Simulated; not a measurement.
{"formula": "CsTaV2O8", "space_group": "P2_1/m", "property": "effective masses", "method": {"name": "r²SCAN without spin–orbit coupling or phonons, as the bare bands' conductivity masses, averaged over each edge's carriers at 300 K", "program": "The DFT code and BoltzTraP2 26.3.1"}, "notes": ["A carrier's mass is the harmonic mean over directions.", "The distance to the next band is the least at one k-point, among the states within 0.1 eV of the edge.", "Coordinates of k are in the reciprocal axes of the conventional cell.", "The remaining notes are on the crystal's structure and ground state.", "In a chromate or an alkali metal's vanadate, the gap in r²SCAN can be too wide, as four were by 15 to 23% in our tests."], "caution": "Some of these results are doubtful; see the notes after them.", "structure": {"cell": {"a": 9.092, "b": 5.637, "c": 16.68, "beta": 105.85}, "sites": [["Cs", "2e", 0.0072, 0.25, 0.1092], ["Cs", "2e", 0.4666, 0.25, 0.3813], ["Ta", "2e", 0.5759, 0.25, 0.153], ["Ta", "2e", 0.9095, 0.25, 0.3487], ["V", "2e", 0.2084, 0.25, 0.5406], ["V", "2e", 0.292, 0.25, 0.9453], ["V", "2e", 0.6594, 0.25, 0.8387], ["V", "2e", 0.8921, 0.25, 0.7057], ["O", "2e", 0.1125, 0.25, 0.4364], ["O", "2e", 0.1185, 0.25, 0.9533], ["O", "2e", 0.3905, 0.25, 0.5494], ["O", "2e", 0.4188, 0.25, 0.0424], ["O", "2e", 0.7304, 0.25, 0.9378], ["O", "2e", 0.7216, 0.25, 0.2608], ["O", "2e", 0.7541, 0.25, 0.6219], ["O", "2e", 0.8168, 0.25, 0.7937], ["O", "4f", -0.0006, 0.0055, 0.2895], ["O", "4f", 0.1639, 0.5039, 0.5894], ["O", "4f", 0.3142, 0.5018, 0.888], ["O", "4f", 0.448, 0.0057, 0.1911]], "relaxed_in": "r²SCAN", "starting_structure": "a calculated one from the Materials Project"}, "values": {"electron_mass_mₑ": 4.2, "electron_masses_by_direction_mₑ": {"along b": 2.2, "at 6° from a": 4.5, "at 6° from the normal to the ab plane": 24}, "electron_density_of_states_mass_mₑ": 6.0, "effective_density_of_conduction_states_at_300_K_per_cm3": 3.7e+20, "conduction_bottom_at": "zone-boundary point k = (0.5, 0.5, 0)", "distance_to_the_next_conduction_band_eV": 0.0, "hole_mass_mₑ": 12, "hole_masses_by_direction_mₑ": {"along b": 7.3, "at 11° from [101]": 12, "at 23° from [10−1]": 29}, "hole_density_of_states_mass_mₑ": 11, "effective_density_of_valence_states_at_300_K_per_cm3": 8.9e+20, "valence_top_at": "zone-boundary point k = (0.5, 0, −0.5)", "distance_to_the_next_valence_band_eV": 0.0}, "ground_state": {"method": "r²SCAN", "program": "dft", "energy_above_hull_meV_per_atom": 5, "magnetic_order": "none"}, "notes_on_the_results": {"notes": ["Two bands meet at the conduction bottom, to within 5 meV.", "The remaining notes are on the crystal's structure and ground state.", "The crystal lies 5 meV per atom above another structure of this formula, one from Alexandria in space group P-3m1."], "on_the_method": {"known_error": "We have no test on bands as narrow as its electrons' and holes', whose masses depend strongly on the functional, and whose real carriers often hop as small polarons."}}, "run_times": {"this_property": ["r²SCAN single point with band energies, 7 runs (48 atoms, 12 k-points): from 9 s (bands at 1 k-point) to 3.1 min (bands at 320 k-points) on 16 vCPUs (AMD EPYC), summing to 9.1 min.", "BoltzTraP2, band interpolation and Boltzmann transport (48 atoms, 21 bands, 428 irreducible k-points): 12 s on 4 vCPUs (Intel Xeon).", "Together these used 2.4 vCPU-hours."]}}